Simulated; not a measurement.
{"series": "The residual resistivity of NiSi2 (fluorite) with C between the sites", "what_changes": "their number", "about": "These values are gathered from the members' own records, and the series may have further members that aren't given here. A pair of members is compared in the methods that have both. The methods disagree on it if two put it in opposite orders, each by more than any stated margin, and it's otherwise too close to tell if one is within that margin. Signs are counted likewise. A percentage is null where the mean size is within the margin. Agreement between methods doesn't show that they're right.", "quantities": [{"quantity": "the residual resistivity, in µΩ·cm", "methods_and_checks": ["The Kubo–Greenwood formula on plane-wave DFT in VASP, with our own extrapolation from an added scattering rate η to none, in three random supercells of about 200 sites, with their atoms at rest after relaxations by a learned potential and then PBEsol. That potential alone chose the place between the sites. The cells' scatter leaves a value unsure by several per cent or more, in all the methods alike, so close members' order is unsure. We didn't calculate whether a crystal would hold so much disorder. We compared about 680 of our results with about 3 defects for each 100 sites, in PBEsol, with the dilute limit by another method and program, which they needn't match exactly. In hosts with ample carriers, about 530 defects with no spin gave a median of 0.99 times that limit, with four fifths between 0.78 and 1.22 times, and all between 0.3 and 2.5. Another 70 weak scatterers, whose limit is under 5 µΩ·cm, gave 0.8 to 2.3 times, and 34 that were run with spin 0.2 to 1.9. In semimetals and other hosts with few carriers, 46 gave 0.1 to 3.3 times. That leaves out the cases that we call unresolved and ten whose guests lay in another place, and no larger amount was compared. The functionals share these errors, so their spread is no bound on them. This method narrowly passed its lab check on crystals. r²SCAN (or PBEsol, for three with moments) was off by a factor of 1.32 on average, where our limit for passing is 1.35, against the measured residual resistivities of 21 crystals with 2 to 26% of vacancies or solutes. It gave 0.6 to 1.3 times the measured value, but 3.5 times for one nitride whose perfect crystal is unstable. It put in the right order all ten pairs that differ only in amount, and whose measured values differ by over 20%. None had interstitials or exchanged atoms, and none was of NiAl, TiN, Ru, Mo, Rh or Ir."], "members": [{"member": "2.9 for each 100 of all its sites", "note": "In r²SCAN, PBEsol and LDA the cells differ so much that the value is over 15% unsure.", "r²SCAN": 71.6, "PBEsol": 64.9, "LDA": 63.5}, {"member": "5.8 for each 100 of all its sites", "note": "In the relaxation up to 12 of a cell's atoms on sites moved by over 0.6 Å, so many of its defects may have changed their form, and the name says only how they began. A relaxation stopped early, with forces of up to 0.27 eV/Å and pressures of up to 0.2 GPa.", "r²SCAN": 122.0, "PBEsol": 114.0, "LDA": 113.0}, {"member": "12.1 for each 100 of all its sites", "note": "In the relaxation up to 23% of a cell's atoms on sites moved by over 0.6 Å, so the lattice has partly rebuilt itself, and the name says only how it began. A cell changed its shape by 5%, which a film's surroundings might not allow.", "r²SCAN": 261.0, "PBEsol": 230.0, "LDA": 225.0}], "agreement": {"margin": 2.0, "all methods": {"on_each_member's_sign": {"agree": 3, "disagree": 0}, "on_each_pair's_order": {"agree": 3, "disagree": 0}}, "PBEsol against r²SCAN": {"on_each_member's_sign": {"agree": 3, "disagree": 0}, "on_each_pair's_order": {"agree": 3, "disagree": 0}, "mean_difference": -15.2, "mean_absolute_difference_as_percent_of_the_mean_size": 10.1, "mean_absolute_difference_in_changes_between_members_as_percent_of_their_mean_size": 12.8}, "LDA against r²SCAN": {"on_each_member's_sign": {"agree": 3, "disagree": 0}, "on_each_pair's_order": {"agree": 3, "disagree": 0}, "mean_difference": -17.7, "mean_absolute_difference_as_percent_of_the_mean_size": 11.7, "mean_absolute_difference_in_changes_between_members_as_percent_of_their_mean_size": 14.7}}}]}